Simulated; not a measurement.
{"formula": "TaCo6Ga5", "space_group": "Cmmm", "property": "electric field gradients and quadrupole couplings", "method": {"name": "r²SCAN", "program": "dft", "known_error": "In our tests on 74 crystals, none a known magnet or with a U, 83 quadrupole couplings lay typically 10% from the measured ones, but small ones can be far off, and in four salts with nearly degenerate d orbitals Fe's Mössbauer splittings were mostly 1.6 to 3 times too large."}, "notes": ["The gradients are for atoms at rest. Vzz is the tensor's principal value of largest size. A coupling is the size of eQVzz/h, for the isotope's tabulated quadrupole moment Q (Stone, IAEA, INDC(NDS)-0833, 2021). A site's number counts its element's sites in the structure's order.", "Spin–orbit coupling is left out, which can move the gradients at and beside Ta. In our tests it moved some heavy elements' by next to nothing, and Bi's in Bi₂Se₃ by over half.", "The gradients are those of the magnetic state, whose order, uneven filling of the orbitals or slight distortion can give a site a gradient or an asymmetry that the structure's symmetry forbids. Where it makes a site's atoms differ, the largest is given. An NQR line leaves out the hyperfine field of that order, which would split it.", "The remaining notes are on the crystal's structure and ground state.", "r²SCAN puts the magnetic metals Cr, Fe and Co too low in energy beside many of their compounds, so one that has been made can seem unstable, most of all where that element is among its competing phases.", "r²SCAN can give a metal moments that are too large, or that the real one lacks, and can choose the wrong order."], "caution": "Some of these results are doubtful; see the notes after them.", "structure": {"cell": {"a": 4.142, "b": 12.447, "c": 5.666}, "sites": [["Ta", "2a", 0, 0, 0], ["Co", "4l", 0, 0.5, 0.2568], ["Co", "8n", 0, 0.1681, 0.252], ["Ga", "2d", 0, 0, 0.5], ["Ga", "4i", 0, 0.3344, 0], ["Ga", "4j", 0, 0.3334, 0.5]], "relaxed_in": "r²SCAN", "starting_structure": "a calculated one from the Alexandria database"}, "values": {"sites": {"Ta": {"Vzz_1e21_V_per_m2": 3.1, "asymmetry": 0.37, "isotope": "181Ta", "quadrupole_coupling_size_MHz": 238, "highest_NQR_line_MHz": 50.2}, "Co1": {"Vzz_1e21_V_per_m2": 2.45, "asymmetry": 0.66, "isotope": "59Co", "quadrupole_coupling_size_MHz": 24.9, "highest_NQR_line_MHz": 5.09}, "Co2": {"Vzz_1e21_V_per_m2": 2.04, "asymmetry": 0.61, "isotope": "59Co", "quadrupole_coupling_size_MHz": 20.7, "highest_NQR_line_MHz": 4.27}, "Ga1": {"Vzz_1e21_V_per_m2": -5.61, "asymmetry": 0.17, "Vzz_axis": "along c", "isotope": "69Ga", "quadrupole_coupling_size_MHz": 23.2, "highest_NQR_line_MHz": 11.7}, "Ga2": {"Vzz_1e21_V_per_m2": 2.69, "asymmetry": 0.41, "Vzz_axis": "along c", "isotope": "69Ga", "quadrupole_coupling_size_MHz": 11.1, "highest_NQR_line_MHz": 5.72}, "Ga3": {"Vzz_1e21_V_per_m2": 0.67, "asymmetry": 0.59, "Vzz_axis": "along c", "isotope": "69Ga", "quadrupole_coupling_size_MHz": 2.77, "highest_NQR_line_MHz": 1.46}}}, "ground_state": {"method": "r²SCAN", "program": "dft", "energy_above_hull_meV_per_atom": 22, "magnetic_order": "antiferromagnetic"}, "notes_on_the_results": {"notes": ["By Löwdin's projections, Ga1's p orbital along the axis of Vzz holds 0.99 electrons, and the two across it 0.81 each on average; Ga2's p orbital along the axis of Vzz holds 0.79 electrons, and the two across it 0.88 each on average; Ga3's p orbital along the axis of Vzz holds 0.81 electrons, and the two across it 0.83 each on average. These counts move charge from anions to cations, so they compare only between sites with like neighbours, and to about 0.03 electron. In our tests an imbalance of under 0.2 electron followed the gradient poorly.", "At Ta, Co1 and Co2, a coarser mesh of k-points may change the gradient by up to a quarter, or by 0.04 × 10²¹ V/m² where it is small."]}, "run_times": {"this_property": ["r²SCAN single point with electric field gradients, 2 runs (12 atoms, spin-polarised): 76 s (576 k-points) and 2.3 min (1,200 k-points) on 16 vCPUs (AMD EPYC).", "r²SCAN single point (12 atoms, 576 k-points, spin-polarised): 2.0 min on 16 vCPUs (AMD EPYC).", "Together these used 88 vCPU-minutes."]}}